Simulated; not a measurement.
{"formula": "Fe6Ge5", "space_group": "C2/m", "property": "surface energy and work function", "of": {"face": "(0 2 1)", "termination": "3 Ge, with 2 Fe at 0.23 Å beneath it as cut"}, "method": {"name": "r²SCAN on a slab", "program": "dft", "known_error": "In our r²SCAN tests on four faces of Fe and Ni, work functions were 0.25 to 1.0 eV too low, and Fe's mean surface energy matched measurement; other magnets' are untested."}, "notes": ["The slab was started in the crystal's magnetic order, and no other was tried at the face.", "The surface stress is rough: in our test on one face of a metal, it went from 0.8 to 1.9 N/m with the mesh and the thickness.", "The moments are sizes, for each element's outermost atoms, however deep those lie. Each is within a sphere whose radius is about 0.4 of its atom's shortest bond, so a change in that bond at the face changes the value by that alone.", "The cut breaks 29.0 Fe–Ge (2.44 to 2.67 Å) and 12.1 Fe–Fe (2.62 to 2.91 Å) bonds per nm², for the two new faces together.", "The slab is bare and stoichiometric. A learned potential (PET-OMat) chose its cut and starting positions, from which r²SCAN relaxed it. A reconstruction may have been missed, and no other thickness was tried.", "The remaining notes are on the crystal's structure and ground state.", "r²SCAN puts the magnetic metals Cr, Fe and Co too low in energy beside many of their compounds, so one that has been made can seem unstable, most of all where that element is among its competing phases.", "r²SCAN can give a metal moments that are too large, or that the real one lacks, and can choose the wrong order."], "values": {"surface_energy_J_per_m2": 1.19, "work_function_eV": 4.7, "tensile_surface_stress_averaged_over_directions_N_per_m": 1.7, "outer_atoms_move_out_from_slab_middle_A": {"Ge": {"least": 0.18, "greatest": 0.28}}, "moment_within_spheres_of_topmost_atoms_μB": {"Fe": 2.79}, "their_moment_within_spheres_in_the_crystal_μB": {"Fe": 2.51}}, "structure": {"cell": {"a": 9.848, "b": 7.941, "c": 7.772, "beta": 107.58}, "sites": [["Fe", "4e", 0.25, 0.25, 0], ["Fe", "4g", 0, 0.2514, 0], ["Fe", "4i", 0.0634, 0, 0.7728], ["Fe", "4i", 0.387, 0, 0.52], ["Fe", "8j", 0.1988, 0.247, 0.3231], ["Ge", "4i", 0.1386, 0, 0.5018], ["Ge", "4i", 0.151, 0, 0.1108], ["Ge", "4i", 0.346, 0, 0.8849], ["Ge", "8j", 0.0603, 0.3024, 0.7123]], "relaxed_in": "r²SCAN", "starting_structure": "a calculated one from the Materials Project", "slab": {"atoms": 66, "thickness_A": 10.5, "surface_cell": {"a": 8.79, "b": 9.85, "gamma": 107.0}}}, "ground_state": {"method": "r²SCAN", "program": "dft", "energy_above_hull_meV_per_atom": 103, "magnetic_order": "ferromagnetic"}, "notes_on_the_results": {"notes": ["Another cut of this face gives 1.19 J/m²."]}, "run_times": {"this_property": ["The learned potential PET-OMat, first guess at the structure, which DFT may not use (22 atoms): 7 s on 4 vCPUs (Intel Xeon).", "The learned potential PET-OMat, screening and relaxations of candidate slabs, 4 runs (at most 96 atoms): from 45 s (1 face) to 5.2 min (12 faces) on 16 vCPUs, summing to 10 min.", "r²SCAN relaxation in a fixed cell, 5 runs (spin-polarised, cell with vacuum): from 4.7 min (44 atoms, 36 k-points, 7 steps) to 35 min (88 atoms, 18 k-points, 16 steps) on 16 vCPUs (AMD EPYC), summing to 71 min.", "r²SCAN relaxation in a fixed cell (88 atoms, 20 k-points, spin-polarised, cell with vacuum, 8 steps): 12 min on 32 vCPUs (AMD EPYC).", "r²SCAN single point, 9 runs (spin-polarised): from 1.7 min (22 atoms, 9×9×9 k-mesh) to 9.3 min (44 atoms, 385 k-points) on 16 vCPUs, summing to 51 min.", "r²SCAN single point, 2 runs (88 atoms, spin-polarised, cell with vacuum): 9.1 min (45 k-points) and 9.5 min (35 k-points) on 32 vCPUs (AMD EPYC).", "Together these used 52 vCPU-hours.", "These runs were for 6 cuts of its faces together."]}}